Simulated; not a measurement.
{"formula": "C2H2O4·2H2O", "space_group": "P2_1/c", "property": "electric field gradients and quadrupole couplings", "method": {"name": "r²SCAN+rVV10", "program": "dft", "known_error": "In our tests on 74 crystals, 83 quadrupole couplings of various elements lay typically 10% from the measured ones, and within 25% four times in five, though small ones can be far off."}, "notes": ["The gradients are for atoms at rest. Vzz is the tensor's principal value of largest size. A coupling is the size of eQVzz/h, for the isotope's tabulated quadrupole moment Q (Stone, IAEA, INDC(NDS)-0833, 2021). A site's number counts its element's sites in the structure's order.", "Our tests had no ²H. Where water or a CH₃, NH₃ or NH₄ group turns, a measured coupling is an average, and can be far smaller.", "The remaining notes are on the crystal's structure and ground state.", "In a crystal of molecules, the gap in r²SCAN+rVV10 was typically 35 to 45% narrower than by G₀W₀ in our tests."], "structure": {"cell": {"a": 5.067, "b": 4.845, "c": 9.57, "beta": 102.87}, "sites": [["C", "4e", 0.0977, 0.016, 0.4497], ["H", "4e", 0.1919, 0.6449, 0.7822], ["H", "4e", 0.2978, 0.0418, 0.1019], ["H", "4e", 0.497, 0.2024, 0.8494], ["O", "4e", 0.0638, 0.6728, 0.8519], ["O", "4e", 0.2633, 0.2036, 0.4653], ["O", "4e", 0.3451, 0.6096, 0.6707]], "relaxed_in": "r²SCAN+rVV10", "starting_structure": "a calculated one from the Materials Project"}, "values": {"sites": {"C": {"Vzz_1e21_V_per_m2": 3.64, "asymmetry": 0.56}, "H1": {"Vzz_1e21_V_per_m2": 1.7, "asymmetry": 0.12, "isotope": "2H", "quadrupole_coupling_size_MHz": 0.117, "highest_NQR_line_MHz": 0.092}, "H2": {"Vzz_1e21_V_per_m2": 3.44, "asymmetry": 0.14, "isotope": "2H", "quadrupole_coupling_size_MHz": 0.238, "highest_NQR_line_MHz": 0.187}, "H3": {"Vzz_1e21_V_per_m2": 3.71, "asymmetry": 0.12, "isotope": "2H", "quadrupole_coupling_size_MHz": 0.256, "highest_NQR_line_MHz": 0.2}, "O1": {"Vzz_1e21_V_per_m2": 11.8, "asymmetry": 0.1, "Vzz_axis": "at 47° to the line to its nearest atom, an H", "isotope": "17O", "quadrupole_coupling_size_MHz": 7.3, "highest_NQR_line_MHz": 2.19}, "O2": {"Vzz_1e21_V_per_m2": -13.3, "asymmetry": 0.26, "Vzz_axis": "at 89° to its shortest bond (to C)", "isotope": "17O", "quadrupole_coupling_size_MHz": 8.24, "highest_NQR_line_MHz": 2.44}, "O3": {"Vzz_1e21_V_per_m2": -14.3, "asymmetry": 0.67, "Vzz_axis": "at 90° to the line to its nearest atom, an H", "isotope": "17O", "quadrupole_coupling_size_MHz": 8.84, "highest_NQR_line_MHz": 2.47}}}, "ground_state": {"method": "r²SCAN+rVV10", "program": "dft", "energy_above_hull_meV_per_atom": 47, "magnetic_order": "none"}, "notes_on_the_results": {"notes": ["By Löwdin's projections, O1's p orbital along the axis of Vzz holds 1.37 electrons, and the two across it 1.72 each on average; O2's p orbital along the axis of Vzz holds 1.80 electrons, and the two across it 1.48 each on average; O3's p orbital along the axis of Vzz holds 1.96 electrons, and the two across it 1.56 each on average. These counts move charge from anions to cations, so they compare only between sites with like neighbours, and to about 0.03 electron. In our tests such counts followed large changes of a gradient, but not always those of about 10%."]}, "run_times": {"this_property": ["r²SCAN+rVV10 single point with electric field gradients (28 atoms, 180 k-points): 12 s on 16 vCPUs (Intel Xeon).", "r²SCAN+rVV10 single point (28 atoms, 180 k-points): 25 s on 16 vCPUs (Intel Xeon).", "Together these used 9.9 vCPU-minutes."]}}